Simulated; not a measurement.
{"formula": "SrCa2ZnF8", "space_group": "P2/m", "property": "dielectric response", "method": {"name": "r²SCAN perturbation theory, at 0 K", "program": "dft", "known_error": "In our tests against measurements, in r²SCAN, electronic permittivities of main-group and closed-shell compounds were typically 4% too high (65 crystals), and static ones under 20 were 4% off (85, mostly measured at room temperature)."}, "notes": ["The indices and the reflectance, at normal incidence, hold well below the gap and above the vibrations, and the polarisability is by Clausius and Mossotti's relation. A single permittivity is a mean over directions, and the single index and the reflectance follow from the mean electronic permittivity. The principal indices are listed lowest first, and the birefringence is their spread.", "Tensors have x along a and y in the plane of a and b, and a Born tensor is that of the atom at its site's listed position, with a row for each direction of the field. An element's sites are numbered in the structure's order.", "The listed frequencies are harmonic, at Γ and transverse, with each degenerate set given once. Stability away from Γ wasn't calculated.", "The remaining notes are on the crystal's structure and ground state.", "The gap of a halide in r²SCAN is typically 25 to 35% too narrow, by our tests."], "values": {"static_permittivity": 10.7, "electronic_permittivity": 2.27, "ionic_permittivity": 8.46, "refractive_index": 1.51, "principal_refractive_indices": [1.499, 1.513, 1.513], "birefringence": 0.014, "reflectance_below_the_gap": 0.041, "electronic_polarisability_Å3_per_formula_unit": 11.4, "static_permittivity_tensor": [[12.9, 0, -2.3], [0, 8.09, 0], [-2.3, 0, 11.2]], "electronic_permittivity_tensor": [[2.26, 0, 0.02], [0, 2.29, 0], [0.02, 0, 2.28]], "born_charges_e": [{"site": "Sr", "mean": 2.42, "tensor": [[2.45, 0, 0], [0, 2.52, 0], [0.02, 0, 2.29]]}, {"site": "Ca", "mean": 2.37, "tensor": [[2.31, 0, 0.01], [0, 2.38, 0], [-0.03, 0, 2.41]]}, {"site": "Zn", "mean": 2.32, "tensor": [[2.26, 0, 0.11], [0, 2.34, 0], [0.16, 0, 2.37]]}, {"site": "F1", "mean": -1.21, "tensor": [[-1.22, 0, -0.03], [0, -1.22, 0], [-0.02, 0, -1.17]]}, {"site": "F2", "mean": -1.16, "tensor": [[-1.16, 0, -0.18], [0, -1.13, 0], [-0.13, 0, -1.2]]}, {"site": "F3", "mean": -1.19, "tensor": [[-1.14, 0.02, 0.07], [0, -1.23, -0.05], [0.04, -0.07, -1.18]]}], "infrared_active_frequencies_cm-1": [66, 88, 125, 147, 149, 183, 184, 217, 238, 241, 259, 272, 293, 313, 319, 353, 370, 382], "permittivity_that_each_adds": [2.02, 0.83, 0.2, 0.41, 0.45, 0.04, 0.66, 0.45, 0.33, 1.04, 1.08, 0.59, 0.18, 0.1, 0.0, 0.01, 0.04, 0.02], "other_optical_frequencies_cm-1": [65, 139, 149, 190, 211, 240, 260, 275, 278, 294, 342, 344, 354, 403, 419], "highest_polar_longitudinal_frequency_cm-1": 460}, "structure": {"cell": {"a": 3.96, "b": 7.546, "c": 5.394, "beta": 94.49}, "sites": [["Sr", "1a", 0, 0, 0], ["Ca", "2l", 0.5, 0.2639, 0.5], ["Zn", "1b", 0, 0.5, 0], ["F", "2m", 0.4885, 0, 0.7345], ["F", "2n", 0.4381, 0.5, 0.2313], ["F", "4o", 0.0345, 0.2755, 0.753]], "relaxed_in": "r²SCAN", "starting_structure": "a calculated one from the Alexandria database"}, "ground_state": {"method": "r²SCAN", "program": "dft", "energy_above_hull_meV_per_atom": 68, "magnetic_order": "none"}, "notes_on_the_results": {"notes": ["Of the 8.46 that the ions add to the mean permittivity, 2.02 comes from the vibration at 66 cm⁻¹ (kinetic energy 64% Zn and 29% F), 1.08 from that at 259 cm⁻¹ (57% F and 40% Ca) and 1.04 from that at 241 cm⁻¹ (68% F, 16% Zn and 14% Ca). The polar vibrations' mean frequency, weighted by what each adds and taken over inverse squares, is 110 cm⁻¹.", "The lowest optical vibration's kinetic energy is 96% F, and the highest one's 81% F and 19% Ca.", "The structure's symmetry forbids piezoelectricity."]}, "run_times": {"this_property": ["r²SCAN DFPT Γ-point phonons, permittivity and Born charges with their ground state (12 atoms, 60 k-points, further k-points of its own for the field's response): 46 s on 16 vCPUs (Intel Xeon)."]}}